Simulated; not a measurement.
{"formula": "La2TiPd4Sb3", "space_group": "P-4m2", "property": "relaxed structure and formation energy", "method": {"name": "r²SCAN", "program": "dft", "known_error": "On compounds other than oxides and halides in our tests, it missed measured formation enthalpies by 0.06 eV per atom and volumes by 1.6% on average. Its competing phases and elements may have used any of our builds. Put on one zero, their energies agreed within 0.13 meV per atom in nine of ten, but about one magnetic run in fifty ended in another state."}, "notes": ["A learned potential took the relaxation's first steps, and DFT finished it. No distortion of lower symmetry was looked for, except any that an order of spins or orbitals brings, so the crystal may be unstable against one.", "The values with spin–orbit coupling rest on a further run, with no atom moved and the spins started along c. All the others leave it out.", "The hull is built from a list of measured and predicted phases of these elements, in the same method. Most of those were relaxed by a learned potential and then loosely by DFT, which in a few left the potential's cell as it was.", "In our tests the cohesive energies of 22 transition metals missed by 0.4 eV per atom on average, and a compound carries its elements' errors in proportion.", "The states at the Fermi level are averaged over about 0.1 eV.", "A label such as Pd1 counts that element's sites, in the structure's order.", "Our list of phases has no other structure of this formula, so none was compared.", "r²SCAN can give a metal moments that are too large, or that the real one lacks, and can choose the wrong order."], "structure": {"cell": {"a": 4.493, "c": 10.977}, "sites": [["La", "2g", 0, 0.5, 0.2633], ["Ti", "1a", 0, 0, 0], ["Pd", "1c", 0.5, 0.5, 0.5], ["Pd", "1d", 0, 0, 0.5], ["Pd", "2g", 0, 0.5, 0.8739], ["Sb", "1b", 0.5, 0.5, 0], ["Sb", "2g", 0, 0.5, 0.6342]], "relaxed_in": "r²SCAN", "before_relaxation": {"source": "a calculated one from the Alexandria database", "space_group": "P-4m2", "cell": {"a": 4.49, "c": 11.074}, "sites": [["La", "2g", 0, 0.5, 0.2601], ["Ti", "1a", 0, 0, 0], ["Pd", "1c", 0.5, 0.5, 0.5], ["Pd", "1d", 0, 0, 0.5], ["Pd", "2g", 0, 0.5, 0.8729], ["Sb", "1b", 0.5, 0.5, 0], ["Sb", "2g", 0, 0.5, 0.6354]]}}, "values": {"formation_energy_eV_per_atom": -0.927, "energy_above_hull_meV_per_atom": 93, "cohesive_energy_eV_per_atom": 4.59, "band_gap_eV": 0.0, "states_at_fermi_level_per_eV_per_atom": 0.41, "unenhanced_sommerfeld_coefficient_mJ_per_K2_per_mol_of_atoms": 0.96, "density_g_per_cm3": 8.37, "volume_Å3_per_atom": 22.15, "magnetic_order": "ferromagnetic", "kind_of_order_is_decided_in_this_method": true, "net_moment_μB_per_formula_unit": 1.16, "formation_energy_with_spin_orbit_eV_per_atom": -0.923, "band_gap_with_spin_orbit_eV": 0.0, "states_at_fermi_level_with_spin_orbit_per_eV_per_atom": 0.42, "dimensions_of_bonding": 3, "is_polar": false, "nearest_neighbours_Å": {"Pd–Sb": 2.63, "Ti–Pd": 2.64, "La–Sb": 3.37}, "neighbours": {"La": "6 Sb (4 at 3.37 and 2 at 3.66 Å), 8 Pd (4 at 3.43 and 4 at 3.52 Å) and 2 Ti at 3.66 Å [1 more Sb at 4.07 Å]", "Ti": "4 Pd at 2.64 Å, 4 Sb at 3.18 Å and 4 La at 3.66 Å [distorted cuboctahedron]", "Pd1 and Pd2": "4 Sb at 2.69 Å, 4 Pd at 3.18 Å and 4 La at 3.43 Å", "Pd3": "3 Sb (1 at 2.63 and 2 at 2.64 Å), 2 Ti at 2.64 Å and 4 La at 3.52 Å", "Sb1": "4 Pd at 2.64 Å, 4 Ti at 3.18 Å and 4 La at 3.66 Å [distorted cuboctahedron]", "Sb2": "5 Pd (1 at 2.63 and 4 at 2.69 Å) and 4 La at 3.37 Å"}, "lowest_mixture_of_other_formulas": [{"formula": "LaPdSb", "space_group": "P6_3/mmc", "share_of_atoms": 0.559, "formation_energy_eV_per_atom": -1.268, "structure_is_from": "the Materials Project"}, {"formula": "Ti3Pd4Sb4", "space_group": "I-42m", "share_of_atoms": 0.25, "formation_energy_eV_per_atom": -0.656, "structure_is_from": "OQMD"}, {"formula": "TiPd3", "space_group": "P6_3/mmc", "share_of_atoms": 0.127, "formation_energy_eV_per_atom": -0.658, "structure_is_from": "the Materials Project"}, {"formula": "La3Pd6Sb5", "space_group": "Pmmn", "share_of_atoms": 0.064, "formation_energy_eV_per_atom": -0.994, "structure_is_by_analogy": true}], "energy_above_that_mixture_meV_per_atom": 93}, "notes_on_the_results": {"notes": ["The formation energy is relative to double hcp La, ω-Ti (lower in r²SCAN than its usual form), fcc Pd (ferromagnetic in r²SCAN, unlike the real metal; the moments lower that metal by about 10 meV per Pd atom) and rhombohedral Sb."]}, "run_times": {"relaxation_and_ground_state": ["The learned potential PET-MAD, first guess at the structure, which DFT may not use (10 atoms): 10 s on 4 vCPUs (AMD EPYC).", "r²SCAN single point, 7 runs: from 12 s (10 atoms, 144 k-points, light settings) to 71 s (20 atoms, 72 k-points, spin-polarised, light settings) on 4 vCPUs (Intel Xeon), summing to 5.1 min.", "r²SCAN single point, 6 runs (spin-polarised): from 20 s (10 atoms, 512 k-points) to 1.7 min (20 atoms, 256 k-points) on 16 vCPUs, summing to 4.8 min.", "r²SCAN relaxation, 2 runs (spin-polarised): 35 s (10 atoms, 196 k-points, 5 steps) and 3.6 min (20 atoms, 256 k-points, 4 steps) on 16 vCPUs (AMD EPYC).", "r²SCAN single point with band energies (10 atoms, 512 k-points, bands at 121 k-points, spin-polarised): 33 s on 16 vCPUs (AMD EPYC).", "r²SCAN single point with density of states (10 atoms, 147 k-points, 1,176-point k-mesh for the density of states, spin-polarised): 36 s on 16 vCPUs (Intel Xeon).", "r²SCAN+SOC single point with density of states (10 atoms, 147 k-points, 1,176-point k-mesh for the density of states): 45 s on 16 vCPUs (AMD EPYC).", "Together these used 3.3 vCPU-hours."]}}